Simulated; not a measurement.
{"formula": "CuMoO4", "space_group": "P-1", "property": "relaxed structure and formation energy", "method": {"name": "r²SCAN", "program": "dft", "known_error": "On oxides and halides in our tests, it missed measured formation enthalpies by 0.07 eV per atom and volumes by 1% on average."}, "notes": ["The hull is built from a list of measured and predicted phases of these elements, in the same method. Most of those were relaxed by a learned potential and then loosely by DFT, which in a few left the potential's cell as it was.", "In our tests the cohesive energies of 22 transition metals missed by 0.4 eV per atom on average, and a compound carries its elements' errors in proportion.", "A label such as Cu1 counts that element's sites, in the structure's order.", "The formation energy is relative to fcc Cu, bcc Mo and O₂ molecules.", "A real form can lie above another if it is made at high pressure or temperature. DFT can also misrank two forms, as r²SCAN puts rutile above anatase, and hcp Co above bcc.", "The relaxed crystal is itself among the listed phases, one from the Materials Project.", "r²SCAN can choose the wrong magnetic order, or give one to a crystal that really has none."], "caution": "Some of these results are doubtful; see the notes after them.", "values": {"formation_energy_eV_per_atom": -1.634, "energy_above_hull_meV_per_atom": 16, "cohesive_energy_eV_per_atom": 5.12, "band_gap_eV": 1.16, "gap_is_direct": false, "least_direct_gap_eV": 1.17, "density_g_per_cm3": 4.86, "volume_Å3_per_atom": 12.74, "magnetic_order": "antiferromagnetic", "kind_of_order_is_decided_in_this_method": false, "net_moment_μB_per_formula_unit": 0.0, "dimensions_of_bonding": 3, "is_polar": false, "nearest_neighbours_Å": {"Mo–O": 1.7, "Cu–O": 1.9}, "neighbours": {"Cu1 and Cu3": "6 O (4 at 1.90 to 1.98, 1 at 2.25 to 2.29 and 1 at 2.59 Å) [CuO₆ octahedron, uneven bonds, angles 78 to 102°]", "Cu2": "6 O (4 at 1.91 to 1.96 and 2 at 2.27 to 2.46 Å) [CuO₆ octahedron, uneven bonds, angles 76 to 103°]", "Mo1 and Mo3": "6 O (5 at 1.70 to 2.12 and 1 at 2.52 to 2.56 Å) [MoO₆ octahedron, uneven bonds, angles 70 to 109°]", "Mo2": "6 O (4 at 1.70 to 1.93, 1 at 2.16 and 1 at 2.56 Å) [MoO₆ octahedron, uneven bonds, angles 71 to 104°]", "O1": "2 Mo at 1.87 and 2.16 Å and 1 Cu at 1.93 Å", "O2, O6 and O11": "1 Mo at 1.70 to 1.71 Å and 1 Cu at 2.25 to 2.29 Å (Mo–O–Cu 163 to 171°)", "O3": "1 Mo at 1.87 Å and 3 Cu (1 at 1.96, 1 at 1.98 and 1 at 2.59 Å)", "O4 and O12": "2 Mo (1 at 1.78 to 1.79 and 1 at 2.52 to 2.56 Å) and 1 Cu at 1.91 to 1.92 Å", "O5": "1 Mo at 1.77 Å and 2 Cu at 1.92 and 2.46 Å", "O7": "2 Cu at 1.90 and 1.93 Å and 2 Mo at 2.08 and 2.56 Å", "O8": "2 Mo at 1.93 and 2.02 Å and 1 Cu at 1.96 Å", "O9": "1 Mo at 1.85 Å and 2 Cu at 1.92 and 1.97 Å", "O10": "2 Mo at 1.93 and 2.12 Å and 2 Cu at 1.96 and 2.59 Å"}, "shortest_distances_of_other_pairs_Å": {"Cu–Cu": 2.95, "Cu–Mo": 3.0, "Mo–Mo": 3.24}, "lowest_mixture_of_other_formulas": [{"formula": "Cu3Mo2O9", "space_group": "P-1", "share_of_atoms": 0.778, "formation_energy_eV_per_atom": -1.522, "structure_is_from": "the Materials Project"}, {"formula": "MoO3", "space_group": "P2_1/c", "share_of_atoms": 0.222, "formation_energy_eV_per_atom": -2.069, "structure_is_from": "the Materials Project"}], "energy_above_that_mixture_meV_per_atom": 10}, "measured": ["Measured at an unlisted temperature: a = 6.299 Å, b = 7.966 Å, c = 9.699 Å, α = 103.36°, β = 103.17° and γ = 94.62° (Ehrenberg et al., Journal of Physics and Chemistry of Solids 58, 153, 1997; COD 1539674). The relaxed volume is 0.5% larger. In the measured cell, the relaxed fractional coordinates put every atom within 0.06 Å of its measured place.", "The measured magnetic order is antiferromagnetic, doubling the 9.7 Å axis, at 0.4 K, by neutron diffraction, on a polycrystal (Haravifard et al., arXiv:1107.0352, 2011).", "The measured Néel temperature is about 1.75 K, by heat capacity, on a polycrystal (Haravifard et al., arXiv:1107.0352, 2011).", "A real order can be non-collinear, or repeat over a longer distance than any of the few arrangements that are calculated.", "Measured: volume 12.68 Å³/atom (diffraction)."], "structure": {"cell": {"a": 6.279, "b": 8.024, "c": 9.736, "alpha": 103.88, "beta": 103.19, "gamma": 94.81}, "sites": [["Cu", "2i", 0.0721, 0.4723, 0.1668], ["Cu", "2i", 0.217, 0.2351, 0.935], ["Cu", "2i", 0.4047, 0.8043, 0.4947], ["Mo", "2i", 0.0834, 0.1212, 0.3892], ["Mo", "2i", 0.2861, 0.8774, 0.1494], ["Mo", "2i", 0.4334, 0.4601, 0.725], ["O", "2i", 0.0043, 0.0738, 0.7727], ["O", "2i", 0.0442, 0.2837, 0.3067], ["O", "2i", 0.0611, 0.7046, 0.0218], ["O", "2i", 0.1384, 0.8914, 0.5252], ["O", "2i", 0.198, 0.4547, 0.7958], ["O", "2i", 0.2941, 0.0243, 0.0499], ["O", "2i", 0.291, 0.6572, 0.3015], ["O", "2i", 0.3193, 0.2437, 0.5583], ["O", "2i", 0.3457, 0.4121, 0.1146], ["O", "2i", 0.3749, 0.0314, 0.3442], ["O", "2i", 0.3958, 0.6023, 0.6196], ["O", "2i", 0.4729, 0.2224, 0.86]], "relaxed_in": "r²SCAN", "before_relaxation": {"source": "a measured one from the Crystallography Open Database", "space_group": "P-1", "cell": {"a": 6.299, "b": 7.966, "c": 9.699, "alpha": 103.36, "beta": 103.17, "gamma": 94.62}, "sites": [["Cu", "2i", 0.076, 0.474, 0.1645], ["Cu", "2i", 0.2158, 0.236, 0.9339], ["Cu", "2i", 0.4069, 0.8061, 0.4931], ["Mo", "2i", 0.0855, 0.12, 0.3908], ["Mo", "2i", 0.2835, 0.8731, 0.1519], ["Mo", "2i", 0.4336, 0.4583, 0.7269], ["O", "2i", 0.0024, 0.0747, 0.772], ["O", "2i", 0.0486, 0.2825, 0.3073], ["O", "2i", 0.0625, 0.6989, 0.0235], ["O", "2i", 0.1374, 0.8922, 0.5256], ["O", "2i", 0.197, 0.4544, 0.7951], ["O", "2i", 0.2898, 0.0212, 0.0526], ["O", "2i", 0.2918, 0.6576, 0.3002], ["O", "2i", 0.3169, 0.2439, 0.5594], ["O", "2i", 0.351, 0.411, 0.1137], ["O", "2i", 0.3737, 0.0301, 0.3454], ["O", "2i", 0.3973, 0.6, 0.6193], ["O", "2i", 0.4728, 0.2219, 0.8568]]}}, "notes_on_the_results": {"notes": ["DFT reaches this structure both by itself and after a learned potential has taken the relaxation's first steps. No distortion of lower symmetry was looked for, except any that an order of spins or orbitals brings, so the crystal may be unstable against one.", "The lowest orders that were compared lie within 1 meV per magnetic atom of each other, so in this method the crystal would order only below about 10 K, if at all, unless other pairs of spins couple more strongly.", "The crystal lies 16 meV per atom above another structure of this formula, a measured one (COD 1535336) in space group P-1 too but with its atoms arranged differently. That structure has a formation energy of −1.650 eV per atom and 11.1 Å³ per atom, and is listed with 12 atoms in its primitive cell. On its own mesh of k-points, that structure's gap is 1.2 eV in r²SCAN (a full calculation may find another magnetic order, and a gap that differs by about 1 eV).", "The MoO₃ in the mixture lies 28 meV per atom below a measured form, which is in space group Pnma (COD 9014987).", "The magnetic order is undecided, since the lowest states are too close to rank with confidence.", "The gap depends on the order: in r²SCAN and on the same k-points, another state, with a net moment of 0.3 μB per formula unit, has a gap that is 0.06 eV narrower.", "The band gap is indirect, from a point near k = (−0.22, 0.33, 0.18) to the zone-boundary point k = (0.5, 0.5, −0.5). The least direct gap lies at the zone-boundary point k = (0.5, 0.5, −0.5). Here k is in the reciprocal axes of the conventional cell.", "Without a U, the gap in r²SCAN of a compound with moments on an open d shell can be several times too narrow."]}, "run_times": {"relaxation_and_ground_state": ["The learned potential PET-MAD, first guess at the structure, which DFT may not use (36 atoms): 18 s on 4 vCPUs (AMD EPYC).", "r²SCAN single point, 56 runs: from 8 s (36 atoms, 24 k-points, light settings) to 5.0 min (36 atoms, 96 k-points, spin-polarised) on 16 vCPUs, summing to 47 min.", "r²SCAN relaxation, 4 runs (36 atoms, spin-polarised): from 2.9 min to 7.9 min (both of those: 24 k-points, 8 steps) on 16 vCPUs, summing to 18 min.", "r²SCAN single point with band energies, 2 runs (36 atoms, 96 k-points, spin-polarised): 3.9 min (bands at 75 k-points) and 10 min (bands at 117 k-points) on 16 vCPUs.", "Together these used 21 vCPU-hours."]}}